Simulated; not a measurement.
{"formula": "Ta2Cr2CoNi", "space_group": "Amm2", "property": "a calculation that gave no result", "of": {"calculation": "magnetocrystalline anisotropy", "settings": {"functional": "r2SCAN", "self-consistent": false}}, "method": {"name": "magnetocrystalline anisotropy, for the crystal as relaxed in r²SCAN", "program": "dft"}, "notes": ["The remaining notes are on the crystal's structure and ground state.", "r²SCAN puts the magnetic metals Cr, Fe and Co too low in energy beside many of their compounds, so one that has been made can seem unstable, most of all where that element is among its competing phases.", "r²SCAN can give a metal moments that are too large, or that the real one lacks, and can choose the wrong order."], "caution": "The crystal's structure or ground state is in some doubt; see the notes after the results.", "structure": {"cell": {"a": 8.058, "b": 4.768, "c": 8.247}, "sites": [["Ta", "4c", 0.1874, 0, 0], ["Ta", "4c", 0.3184, 0, 0.3329], ["Cr", "2a", 0, 0, 0.494], ["Cr", "2b", 0.5, 0, 0.827], ["Cr", "4d", 0, 0.2449, 0.2515], ["Co", "4e", 0.5, 0.2443, 0.0756], ["Ni", "4c", 0.2511, 0, 0.664]], "relaxed_in": "r²SCAN", "starting_structure": "a calculated one, made by putting other elements into a structure from the Materials Project or the Crystallography Open Database and relaxing it with the learned potential PET-OMat"}, "ground_state": {"method": "r²SCAN", "program": "dft", "energy_above_hull_meV_per_atom": 105, "magnetic_order": "ferrimagnetic", "kind_of_order_is_decided_in_this_method": false}, "notes_on_the_results": {"notes": ["The anisotropy is not settled, since the spins' response to spin–orbit coupling comes out unstable. An unstable response may be the method's fault, or the calculated collinear order may be no minimum.", "The remaining notes are on the crystal's structure and ground state.", "The magnetic order is undecided, since the lowest states are too close to rank with confidence."]}, "run_times": {"this_calculation": ["r²SCAN single point with force-theorem magnetic anisotropy, stopped by an error, 3 runs (12 atoms, 256 k-points, spin-polarised): 98 s to 3.6 min each on 16 vCPUs, summing to 7.3 min."]}}